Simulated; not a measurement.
{"formula": "Th4NpS10", "space_group": "I4/m", "property": "refractive index and optical absorption", "method": {"name": "r²SCAN by independent particles, moved to HSE06's gap, without excitons, local fields, phonons or spin–orbit coupling", "program": "dft", "known_error": "We have no test on magnets, and in our tests on 54 other crystals with direct gaps over 1.2 eV, it missed the refractive index measured below the gap by 3% on average."}, "notes": ["In a magnet one shift for all transitions is crude, and those within an ion's own shell, which colour many such crystals, are missing. With Np, spin–orbit coupling could lower the edge by anything from almost nothing to about 1.2 eV, and no value from this spectrum is corrected for that. If p, d or f levels of Np form a band edge, spin–orbit coupling mixes them, which can brighten a weak or forbidden transition, though not one that parity forbids. r²SCAN misplaces the f levels of Np, so the transitions from or to them are unreliable.", "Spin–orbit coupling, which is left out, splits a partly filled f shell, and may change the gap and this spectrum markedly.", "The onsets share the error of HSE06's gap. We have no test on such magnets, and in our tests on four magnetic dioxides of actinides HSE06 missed the measured gap by 0.3 eV on average.", "The remaining notes are on the crystal's structure and ground state.", "A partly filled 5f shell has several states in r²SCAN, and a calculation can end in one that is up to 0.1 eV per atom above the lowest, with another gap and another ranking of the magnetic orders.", "The ground state's moments on neptunium are the spins alone, without the orbital moments that spin–orbit coupling brings. The real moments on neptunium, and their order, may be quite different, or they may vanish.", "r²SCAN puts the filled 5f levels of neptunium too high and the empty ones too low, so the real gap may be much wider than r²SCAN's.", "With spin–orbit coupling a gap in r²SCAN is usually too narrow, so it needn't be nearer the real one than the gap without.", "r²SCAN can choose the wrong magnetic order, or give one to a crystal that really has none."], "values": {"refractive_index_at_long_wavelengths": 2.62, "electronic_permittivity": 6.85, "refractive_index_at_589_nm": 2.81, "refractive_index_at_589_nm_by_polarisation": {"across c": 2.82, "along c": 2.81}, "birefringence_at_long_wavelengths": 0.003, "birefringence_at_589_nm": 0.011, "abbe_number": null, "onset_of_direct_absorption_at_1_per_μm_eV": 2.45, "onset_above_band_gap_eV": 0.06, "onset_of_direct_absorption_at_10_per_μm_eV": 4.21, "direct_absorption_at_589_nm_per_μm": 0, "efficiency_of_an_ideal_solar_cell_0.5_μm_thick_by_direct_absorption_percent": 13.1}, "structure": {"cell": {"a": 10.505, "c": 6.647}, "sites": [["Th", "8h", 0.201, 0.3999, 0], ["Np", "2a", 0, 0, 0], ["S", "4d", 0, 0.5, 0.25], ["S", "16i", 0.0991, 0.1969, 0.246]], "relaxed_in": "r²SCAN", "starting_structure": "a calculated one from the Alexandria database"}, "ground_state": {"method": "r²SCAN", "program": "dft", "energy_above_hull_meV_per_atom": 9, "magnetic_order": "antiferromagnetic"}, "notes_on_the_results": {"notes": ["Every transition is moved up by 1.03 eV, which makes the least direct gap 2.43 eV, as in HSE06. The band gap in HSE06 is 2.39 eV, and without phonons nothing is absorbed between the two.", "The transition across r²SCAN's least direct gap is weak: its Kane energy 2|p|²/m is 0.02 eV, as a mean over polarisations (0.02 across c and 0.00 along c). That is summed over the 3 transitions within about 0.03 eV of the lowest. The first transition at that point whose mean Kane energy is 1 eV or more lies 1.89 eV higher.", "The polarisations' onsets lie close together: their spread, from where one reaches 1 per μm to where all do, is 0.01 eV.", "Up to 9 eV, the mean ε₂, smoothed by 0.1 eV, has peaks of 1.7 at 2.9 eV, 10 at 5.2 eV, 8.2 at 6.3 eV and 11 at 7.8 eV.", "The mean index rises by 0.2630 from 656 to 486 nm, for an Abbe number of 6.9, which doesn't count, since the crystal absorbs at or near those wavelengths.", "Sunlight (AM1.5G) offers 7.6 mA/cm² above the band gap of 2.39 eV, of which a film 500 nm thick on a mirror, with no reflection at its front, absorbs 6.8. With only the radiative loss of a perfect absorber with that gap, a film's efficiency would be 13.1%."]}, "run_times": {"this_property": ["HSE06 single point with band energies, 2 runs (30 atoms, 12 k-points, bands at 6 k-points, spin-polarised): 27 to 49 min each on 32 vCPUs (Intel Xeon).", "PBEsol+U single point, 2 runs (30 atoms, 6 k-points, spin-polarised): 49 s to 2.1 min each on 4 vCPUs (Intel Xeon).", "PBEsol+U single point (30 atoms, 6 k-points, spin-polarised): 2.7 min on 16 vCPUs (Intel Xeon).", "PBEsol+U search for the lowest filling of the orbitals (30 atoms, 6 k-points, spin-polarised, light settings): 9.7 min on 4 vCPUs (Intel Xeon).", "r²SCAN single point with independent-particle optics, 2 runs (30 atoms, 96 k-points, spin-polarised): 7.0 min (1 k-point for the optics, 164 empty bands) and 1.9 h (254 empty bands, k·p interpolation between the k-points) on 16 vCPUs (Intel Xeon).", "Together these used 75 vCPU-hours."]}}